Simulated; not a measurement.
{"formula": "CuTe2", "space_group": "Pa-3", "property": "surface energy and work function", "of": {"face": "(2 1 0)", "terminations": ["half a plane of Te, with Cu at 0.36 Å, 2 Te at 0.74 Å and Cu at 1.84 Å beneath it as cut", "half a plane of Te, with Cu at 1.08 Å, 2 Te at 2.18 Å and Cu at 2.56 Å beneath it as cut"]}, "method": {"name": "r²SCAN on a slab", "program": "dft", "known_error": "In our r²SCAN tests, work functions were 0.2 eV too low on average and up to 0.7 (37 faces of 16 crystals), and five elements' mean surface energies within 21% of measurement; compounds' are untested."}, "notes": ["The surface stress is rough: in our test on one face of a metal, it went from 0.8 to 1.9 N/m with the mesh and the thickness.", "The cut leaves half of one plane on each side, and a face that ends in a whole plane can have very different values.", "The cut breaks 12.2 Cu–Te (2.76 Å) bonds per nm², for the two new faces together.", "The slab's two sides differ, so its energy and stress are their means, and any pair of numbers is in the order of the terminations.", "The slab is bare and stoichiometric. A learned potential (PET-OMat) chose its cut and starting positions, from which r²SCAN relaxed it, with its middle held. A reconstruction may have been missed, and no other thickness was tried.", "The values leave out spin–orbit coupling.", "The remaining notes are on the crystal's structure and ground state.", "A real form can lie above another if it is made at high pressure or temperature. DFT can also misrank two forms, as r²SCAN puts rutile above anatase, and hcp Co above bcc."], "caution": "Some of these results are doubtful; see the notes after them.", "structure": {"cell": {"a": 6.638}, "sites": [["Cu", "4a", 0, 0, 0], ["Te", "8c", 0.3792, 0.3792, 0.3792]], "relaxed_in": "r²SCAN", "starting_structure": "a calculated one from the Materials Project", "slab": {"atoms": 48, "thickness_A": 11.9, "surface_cell": {"a": 6.64, "b": 14.84, "gamma": 90.0}}}, "values": {"mean_surface_energy_J_per_m2": 0.26, "work_function_eV": [4.88, 5.09], "mean_tensile_surface_stress_averaged_over_directions_N_per_m": 0.8, "outer_atoms_move_out_from_slab_middle_A": [{"Te": -0.09}, {"Te": 0.05}]}, "ground_state": {"method": "r²SCAN", "program": "dft", "energy_above_hull_meV_per_atom": 56, "magnetic_order": "none"}, "notes_on_the_results": {"notes": ["The atoms of so soft a crystal can stay where the learned potential left them, with forces under the limit, so the outer atoms' moves are unsure.", "Another cut of this face gives 0.28 J/m², as the mean of its two sides.", "Another cut of this face gives 0.35 J/m², as the mean of its two sides.", "Another cut of this face gives 0.33 J/m².", "The remaining notes are on the crystal's structure and ground state.", "Another structure of this formula, one built by analogy with a form of AuTe₂, in space group P2/c, lies 20 meV per atom below the crystal."]}, "run_times": {"this_property": ["The learned potential PET-OMat, first guess at the structure, which DFT may not use (12 atoms): 9 s on 4 vCPUs (AMD EPYC).", "The learned potential PET-OMat, screening and relaxations of candidate slabs, 3 runs (at most 112 atoms): from 57 s (1 face) to 4.5 min (8 faces) on 16 vCPUs, summing to 7.5 min.", "r²SCAN relaxation in a fixed cell, 8 runs (cell with vacuum): from 65 s (24 atoms, 36 k-points, 5 steps) to 8.4 min (72 atoms, 12 k-points, 15 steps) on 16 vCPUs (AMD EPYC), summing to 26 min.", "r²SCAN single point, 12 runs: from 21 s (12 atoms, 810 k-points) to 3.1 min (72 atoms, 27 k-points, cell with vacuum) on 16 vCPUs (AMD EPYC), summing to 19 min.", "Together these used 14 vCPU-hours.", "These runs were for 8 cuts of its faces together."]}}